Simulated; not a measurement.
{"formula": "TiV3Sb2(PO4)6", "space_group": "P1", "property": "effective masses", "method": {"name": "r²SCAN+U without spin–orbit coupling or phonons, as the bare bands' conductivity masses, averaged over each edge's carriers at 300 K", "program": "The DFT code and BoltzTraP2 26.3.1"}, "notes": ["A carrier's mass is the harmonic mean over directions.", "The distance to the next band is the least at one k-point, among the states within 0.1 eV of the edge.", "A density-of-states mass is that of one band with both spins which would hold as many carriers.", "The moments are held in their order, which a real crystal may have lost at 300 K. Another order, even of nearly the same energy, can halve or double a heavy mass.", "Values are capped at 50 mₑ. A heavier mass is only rough, and the interpolation's noise can make it far too light.", "These masses can depend strongly on the U, and with the same U two codes differed by a quarter in one of our tests. Real carriers in such a crystal may hop as small polarons, which are left out.", "Coordinates of k are in the reciprocal axes of the conventional cell.", "The remaining notes are on the crystal's structure and ground state.", "In our tests on oxides, the gap in r²SCAN with a U missed measured ones by 0.5 eV on average, and was about as often too wide as too narrow.", "r²SCAN+U can choose the wrong magnetic order, or give one to a crystal that really has none.", "With a U, an order of the d orbitals can distort a crystal far more than it really does."], "caution": "Some of these results are doubtful; see the notes after them.", "structure": {"cell": {"a": 8.605, "b": 8.61, "c": 8.912, "alpha": 61.23, "beta": 61.24, "gamma": 60.05}, "sites": [["Ti", "1a", 0, 0, 0], ["V", "1a", 0.2063, 0.2059, 0.3886], ["V", "1a", 0.5009, 0.5003, 0.5005], ["V", "1a", 0.7045, 0.704, 0.8874], ["Sb", "1a", 0.3435, 0.337, 0.9831], ["Sb", "1a", 0.8431, 0.8416, 0.4819], ["P", "1a", 0.1047, 0.8152, 0.6873], ["P", "1a", 0.3201, 0.6036, 0.1841], ["P", "1a", 0.3984, 0.1063, 0.6815], ["P", "1a", 0.6013, 0.8933, 0.1873], ["P", "1a", 0.8175, 0.3991, 0.6787], ["P", "1a", 0.8971, 0.3203, 0.1814], ["O", "1a", 0.0482, 0.8491, 0.8616], ["O", "1a", 0.0916, 0.3001, 0.1835], ["O", "1a", 0.1323, 0.7648, 0.1796], ["O", "1a", 0.1358, 0.9793, 0.5181], ["O", "1a", 0.2464, 0.0539, 0.8533], ["O", "1a", 0.2664, 0.627, 0.6849], ["O", "1a", 0.3029, 0.4282, 0.1822], ["O", "1a", 0.3531, 0.548, 0.3575], ["O", "1a", 0.3721, 0.1412, 0.5094], ["O", "1a", 0.4255, 0.0879, 0.192], ["O", "1a", 0.4298, 0.2697, 0.6733], ["O", "1a", 0.4822, 0.6406, 0.0109], ["O", "1a", 0.5438, 0.7414, 0.3585], ["O", "1a", 0.5918, 0.9297, 0.684], ["O", "1a", 0.6309, 0.4329, 0.669], ["O", "1a", 0.634, 0.8734, 0.0138], ["O", "1a", 0.7457, 0.3475, 0.3549], ["O", "1a", 0.764, 0.9197, 0.1868], ["O", "1a", 0.7998, 0.5935, 0.6781], ["O", "1a", 0.8451, 0.2496, 0.8535], ["O", "1a", 0.8697, 0.4845, 0.0107], ["O", "1a", 0.9279, 0.7942, 0.6909], ["O", "1a", 0.9319, 0.1353, 0.1673], ["O", "1a", 0.9829, 0.3705, 0.5081]], "relaxed_in": "r²SCAN+U (U = 1.4 eV on Ti and 1 eV on V)", "starting_structure": "a calculated one from the Materials Project"}, "values": {"electron_mass_mₑ": 27, "electron_masses_by_direction_mₑ": {"at 13° from c": 16, "at 4° from the normal to the bc plane": 30, "at 17° from b": "over 50"}, "electron_density_of_states_mass_mₑ": 9.1, "effective_density_of_conduction_states_at_300_K_per_cm3": 6.9e+20, "conduction_bottom_at": "Γ", "distance_to_the_next_conduction_band_of_its_spin_eV": 0.01, "distance_to_the_conduction_bottom_of_the_other_spin_eV": 0.87, "hole_mass_mₑ": "over 50", "hole_masses_by_direction_mₑ": {"at 14° from [10−1]": 34, "at 18° from [1−10]": "over 50", "at 10° from [111]": "over 50"}, "hole_density_of_states_mass_mₑ": 10, "effective_density_of_valence_states_at_300_K_per_cm3": 8.3e+20, "valence_top_at": "zone-boundary point k = (0.5, 0.5, 0)", "distance_to_the_next_valence_band_of_its_spin_eV": 0.86, "distance_to_the_valence_top_of_the_other_spin_eV": 2.58}, "ground_state": {"method": "r²SCAN+U", "program": "dft", "energy_above_hull_meV_per_atom": 62, "magnetic_order": "ferromagnetic", "kind_of_order_is_decided_in_this_method": false}, "notes_on_the_results": {"notes": ["Electrons, whose edge lies at Γ: 15.7 mₑ at 13° from c, 29.6 at 4° from the normal to the bc plane and 80 at 17° from b, with a harmonic mean of 27.2. Their density-of-states mass, that of one band with both spins which would hold as many carriers as all their valleys do, is 9.15 mₑ. At the edge's own wavevector, the next band of its spin lies 0.09 eV higher. Among the states within 0.1 eV of the edge, that vertical distance falls to about 0.01 eV. The other spin's edge lies about 0.87 eV higher.", "Holes, whose edge lies at the zone-boundary point k = (0.5, 0.5, 0): 34.4 mₑ at 14° from [10−1], 93 at 18° from [1−10] and 300 at 10° from [111], with a harmonic mean of 70. Their density-of-states mass, that of one band with both spins which would hold as many carriers as all their valleys do, is 10.3 mₑ. At the edge's own wavevector, the next band of its spin lies 0.93 eV lower. Among the states within 0.1 eV of the edge, that vertical distance falls to about 0.86 eV. The other spin's edge lies about 2.58 eV lower.", "The gap of these bands, 0.48 eV, is well under HSE06's, 1.70, but HSE06 can overstate the gaps of such compounds, so either may be the nearer.", "The real crystal may be a metal, without these band edges.", "The remaining notes are on the crystal's structure and ground state.", "The crystal's relaxation began in space group R3 with 36 atoms in the primitive cell, and didn't keep that symmetry.", "The magnetic order is undecided, since the lowest states are too close to rank with confidence.", "The gap depends on the order: in r²SCAN+U and on the same k-points, another state, with opposed spins and no net moment, has a gap that is 0.05 eV wider."], "on_the_method": {"known_error": "We have no test on magnets or on bands as narrow as its electrons' and holes', whose masses depend strongly on the functional and the U, and whose real carriers often hop as small polarons."}}, "run_times": {"this_property": ["r²SCAN+U single point with band energies, 4 runs (36 atoms, 144 k-points, spin-polarised): from 3.2 min (bands at 63 k-points) to 6.0 min (bands at 320 k-points) on 16 vCPUs (AMD EPYC), summing to 20 min.", "BoltzTraP2, band interpolation and Boltzmann transport (36 atoms, 4 bands, 160 irreducible k-points): 3 s on 4 vCPUs (AMD EPYC).", "Together these used 5.2 vCPU-hours."]}}